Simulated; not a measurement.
{"formula": "Sc2Pt4GaAl", "space_group": "P-3m1", "property": "electric field gradients and quadrupole couplings", "method": {"name": "r²SCAN", "program": "dft", "known_error": "These runs use's own PAW data, which differ from the ground state's."}, "notes": ["The gradients are for atoms at rest. Vzz is the tensor's principal value of largest size. A coupling is the size of eQVzz/h, for the isotope's tabulated quadrupole moment Q (Stone, IAEA, INDC(NDS)-0833, 2021). A site's number counts its element's sites in the structure's order.", "Spin–orbit coupling is left out, which can move the gradients at and beside Pt. In our tests it moved some heavy elements' by next to nothing, and Bi's in Bi₂Se₃ by over half."], "caution": "Some of these results are doubtful; see the notes after them.", "structure": {"cell": {"a": 4.247, "c": 8.71}, "sites": [["Sc", "2d", "1/3", "2/3", 0.2489], ["Pt", "2d", "1/3", "2/3", 0.5886], ["Pt", "2d", "1/3", "2/3", 0.9096], ["Ga", "1a", 0, 0, 0], ["Al", "1b", 0, 0, 0.5]], "relaxed_in": "r²SCAN", "starting_structure": "a calculated one from the Open Quantum Materials Database"}, "values": {"sites": {"Sc": {"Vzz_1e21_V_per_m2": -1.89, "asymmetry": 0.0, "isotope": "45Sc", "quadrupole_coupling_size_MHz": 10.0, "highest_NQR_line_MHz": 2.15}, "Pt1": {"Vzz_1e21_V_per_m2": -18.9, "asymmetry": 0.0, "Vzz_axis": "along c (towards a neighbouring Pt)"}, "Pt2": {"Vzz_1e21_V_per_m2": -18.5, "asymmetry": 0.0, "Vzz_axis": "along c (towards a neighbouring Pt)"}, "Ga": {"Vzz_1e21_V_per_m2": 8.95, "asymmetry": 0.0, "isotope": "69Ga", "quadrupole_coupling_size_MHz": 37.0, "highest_NQR_line_MHz": 18.5}, "Al": {"Vzz_1e21_V_per_m2": 3.27, "asymmetry": 0.0, "isotope": "27Al", "quadrupole_coupling_size_MHz": 11.6, "highest_NQR_line_MHz": 3.48}}}, "ground_state": {"method": "r²SCAN", "program": "dft", "energy_above_hull_meV_per_atom": 15, "magnetic_order": "none"}, "notes_on_the_results": {"notes": ["By Löwdin's projections in the DFT code, Pt1's d orbitals hold 9.06 electrons, and dxy + dx²−y² − (dxz + dyz)/2 − dz² is −0.06, with z along the axis of Vzz; Pt2's d orbitals hold 9.03 electrons, and dxy + dx²−y² − (dxz + dyz)/2 − dz² is −0.08, with z along the axis of Vzz. These counts move charge from anions to cations, so they compare only between sites with like neighbours, and to about 0.03 electron. A positive imbalance makes Vzz more positive, but uneven p orbitals, which aren't counted, often outweigh it.", "The gradient at Pt1 and Pt2 is what is left of large parts that cancel.", "At Sc, Ga and Al, a coarser mesh of k-points may change the gradient by up to a quarter, or by 0.04 × 10²¹ V/m² where it is small.", "We haven't compared a gradient at Pt1 and Pt2 with measurement, so the known error doesn't cover it."]}, "run_times": {"this_property": ["r²SCAN single point with electric field gradients (8 atoms, 3,630 k-points): 2.6 min on 4 vCPUs (Intel Xeon).", "r²SCAN single point with electric field gradients on a coarser k-mesh as a check (8 atoms, 1,800 k-points): 35 s on 4 vCPUs (Intel Xeon).", "r²SCAN single point (8 atoms, 882 k-points): 22 s on 4 vCPUs (AMD EPYC).", "Together these used 14 vCPU-minutes."]}}